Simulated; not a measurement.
{"material": "amorphous CaMgO₂ on GaN", "family": "amorphous insulators on GaN and silicon carbide", "design": {"channel": "GaN", "host": "Ca", "guest": "Mg", "share": 0.5, "nitrogen": 0}, "what": "band alignment of amorphous CaMgO₂ on GaN(0001)", "method": "The line-up is the mean of 10 stacks in r²SCAN, and the insulator's edges are the median of 6 vibrating cells in dielectric-dependent PBE0. All were quenched with the learned potential PET-MAD. The channel's edges are HSE06's, with spin–orbit coupling. The code is our DFT code, but for the channel's lattice and spin–orbit shift and the permittivity, which are VASP's. The interfaces are abrupt, with no interlayer. A stack has a gap if r²SCAN gives it over 0.3 eV at its one k-point. The others are averaged in, and the barriers are unsound if they are the majority. The optical permittivity is from r²SCAN in VASP.", "check_against_measurements": {"summary": "Barriers for holes were compared with 18 photoemission values from three groups, mostly of simple oxides on GaN. A change of insulator within one group's values was 0.63 eV off, against 1.03 eV for predicting no change, but among the metal oxides alone it was hardly better than predicting no change. Barriers for electrons failed the same check (1.6 eV off, no better than no change), and oxynitrides, the interface's own dipole and the other properties are unchecked.", "properties": {"barrier for holes": {"bar": "missed, with an error in a change of 0.63 eV, where 0.5 was allowed and predicting no change gives 1.03", "least_change_taken_as_resolved": "0.65 eV"}}, "failed": {"barrier for electrons": "an error in a change of 1.63 eV, against a bar of 0.50 and 1.60 for predicting no change"}}, "known_limit": "Against 12 measured cases on GaN and SiC, ten of this method's conduction edges were within about 0.8 eV, as often high as low. MgO's was about 3 eV too low, and that of an oxide of Al and Ti 1.5 eV too high. So a change in the barrier for electrons between insulators was no better than predicting none.", "caveats": ["By our own rule, a cell is partly crystallised if its cations' strongest Bragg peak is over half a perfect crystal's. Glassy ones have 0.15 to 0.4 of it, and some lie between.", "The hybrid's gaps of these glasses can miss those of real films by about 2 eV either way. Silica's is 9.9 eV against a measured 8.9 (Afanas'ev and Stesmans, 2000), and MgO's barriers on GaN are 2.3 eV for holes and 0.1 for electrons, against a measured 1.2 and 2.8 (Supardan and colleagues, 2019)."], "against_photoemission": "This very pair wasn't compared. In the check's MgO on GaN, the insulator's conduction edge over the channel's valence edge is 2.91 eV below one group's measured value, and the barrier for holes is 1.12 eV above one group's measured value. This design may miss by another amount.", "percent_of_stacks_with_a_gap": 100.0, "channel_gap_ev": 3.154, "values": {"electron_barrier_ev": 0.585, "hole_barrier_ev": 1.536, "insulator_gap_ev": 5.275, "density_g_cm3": 2.83, "optical_permittivity": 3.084}, "standard_errors_of_sampling": {"electron_barrier_ev": 0.202, "hole_barrier_ev": 0.187, "insulator_gap_ev": 0.081, "density_g_cm3": 0.038, "optical_permittivity": 0.027}, "partly_crystallised_but_counted_with_the_rest": {"stacks": "0 of 10", "cells_of_the_glass": "0 of 6"}, "definitions": "The barrier for holes is the channel's valence edge less the insulator's, and that for electrons is the insulator's conduction edge less the channel's. By our own rule, the glass's valence edge passes over one filled level for every 20 anions, which in oxides usually puts it 0.2 to 0.7 eV under the highest, and with nitrogen can put it further. Its conduction edge passes over up to as many empty levels that are spread over fewer than ten atoms.", "run_times": ["r²SCAN and HSE06 on the channel's crystal in our DFT code (4 atoms): 11 s on 16 vCPUs (Intel Xeon).", "melt, quench and vibrations of the glass with PET-MAD, 6 runs (120 atoms): 2,224 to 3,639 s each on 4 vCPUs (AMD EPYC).", "r²SCAN relaxation of the glass in our DFT code, 6 runs (120 atoms): 100 to 439 s each on 16 vCPUs (AMD EPYC, Intel Xeon).", "levels of the glass in our DFT code, once with HSE06 and twice with dielectric-dependent PBE0, 6 runs (120 atoms): 294 to 620 s each on 16 vCPUs (AMD EPYC).", "melt and quench of the insulator on the channel with PET-MAD, 10 runs (305 atoms): 1,133 to 4,837 s each on 16 vCPUs (AMD EPYC, Intel Xeon).", "r²SCAN relaxation of the stack in our DFT code, 10 runs (395 atoms): 416 to 1,172 s each on 16 vCPUs (AMD EPYC, Intel Xeon)."]}